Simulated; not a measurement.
{"kind": "a ferroelectric domain wall in a random alloy", "material": "Al₀.₅₀₀Mg₀.₂₅₀Zr₀.₂₅₀N", "phase": "wurtzite (P6₃mc), whose non-polar parent has flat hexagonal layers. That phase is assumed, and needn't be the stable one, nor switch in practice", "condition": "on its own relaxed lattice", "wall": "180° wall on (10-10), the zigzag inversion boundary IDB*", "method": "Plane-wave PAW DFT at 0 K, with no applied field and no zero-point energy, in the DFT code, whose builds are named with the runs below. The main method is r²SCAN+rVV10, on whose forces the structures were relaxed. The periodic cell has 216 sites and two walls, and is 26 Å long. It holds one random arrangement (number 1), with the guests spread evenly over the planes, and its lattice is the single domain's, relaxed in the host's shape. The wall's energy is the mean of four walls, from two cells in which the domains have changed places, so that the alloy's local preference for either domain cancels. One wall was then put at four places, 2.9 Å apart, which climbing elastic bands join, with the wall held flat, so that all the rows of atoms in one plane reverse together. A wall that moves row by row meets lower barriers. The learned potential PET-MAD proposed starts and steps. It relaxed 6 shaken copies of each single domain, 11 of each place of the wall and several starting paths for each band, and DFT tried the lowest. A copy of a single domain in which a row had reversed wasn't counted, though in a rich alloy one can be lower. The values in r²SCAN, PBEsol, LDA and HSE06 are single points on the main method's structures, stretched as each one's lattice of the pure host is, which tend to agree better than separate relaxations would. In a rich alloy the pure host's stretch leaves the other methods under stress. The DFT code's energies are on a shifted 2×2×1 k-mesh, at a cutoff of 540 eV (510 in HSE06). Its search for lower electronic states was on for each of those points, which were closed shells, without spin.", "numerical_checks": "One arrangement in a small cell is only a sample. Along one series of AlScN the wall's energy strayed from a smooth trend by up to about 20%. Barriers hold only for the cell that is named, since in AlN eight lone defects' effects on one changed by 100% of their mean size, on average, in a cell of twice the area.", "series": ["The 180° wall on (10-10), the zigzag inversion boundary IDB*, in AlN alloyed with Mg and Zr in the ratio 1:1, in arrangement 1, changing the share of its Al that is replaced", "The 180° wall on (10-10), the zigzag inversion boundary IDB*, in AlN with about 50% of its Al replaced, in arrangement 1, changing the guests"], "lab_check": "No measured barrier or binding energy was found, nor any directly measured wall energy, so those are unchecked. The main method met five of six marks on walls' structure and gap, which were set beforehand. At GaN's (10-10) wall one domain's Ga layers lie 7.5 pm along c from the other's N layers, against a measured 8 ± 1 (7% less), and the wall expands by 4.7 pm, against 0 ± 4, which is the miss (1.7% of the planes' spacing; Labat et al., doi:10.1021/acsnano.5b03857). That plane is lower than (11-20), as is seen. The gap there is unchanged within 0.4%, where luminescence suggests a fall of 0.55% (arXiv:1607.04036). That met its mark only barely, so small changes of a gap shouldn't be trusted. In GaN with 31% Sc, the steps between facing columns are 2% larger for the metals, and 15% smaller for N, than those imaged in a film that its authors modelled at that share (arXiv:2312.08645).", "wall_energy_mJ_per_m2": {"r²SCAN+rVV10": 149, "r²SCAN": 143, "PBEsol": 137, "LDA": 144, "HSE06": 138}, "mean_barrier_of_the_three_steps_in_both_directions_mJ_per_m2": {"r²SCAN+rVV10": 228, "r²SCAN": 227, "PBEsol": 201, "LDA": 213, "HSE06": 219}, "agreement": "The methods agree on the sign of the wall's energy, and span 8% of the largest value. The methods agree on the sign of the mean barrier to one step of the wall, and span 12% of the largest value.", "frame": "The wall lies in the xy plane, with the domain A above it and B below, and a step moves it upwards, so that B grows. From the non-polar parent, A's cations are shifted against its anions towards +x, and B's towards −x, and at a 90° wall both towards +z as well. A row is a line of atoms along x.", "steps": [{"band": 1, "cations_in_the_rows_that_reverse": {"Mg": 3, "Al": 6, "Zr": 3}, "barrier_upwards_and_downwards_eV": {"r²SCAN+rVV10": [1.339, 1.476], "r²SCAN": [1.366, 1.484], "PBEsol": [1.217, 1.307], "LDA": [1.233, 1.347], "HSE06": [1.327, 1.435]}}, {"band": 2, "cations_in_the_rows_that_reverse": {"Al": 6, "Mg": 3, "Zr": 3}, "barrier_upwards_and_downwards_eV": {"r²SCAN+rVV10": [1.446, 1.58], "r²SCAN": [1.441, 1.578], "PBEsol": [1.279, 1.407], "LDA": [1.324, 1.465], "HSE06": [1.387, 1.514]}}, {"band": 3, "cations_in_the_rows_that_reverse": {"Al": 6, "Mg": 3, "Zr": 3}, "barrier_upwards_and_downwards_eV": {"r²SCAN+rVV10": [1.198, 1.498], "r²SCAN": [1.199, 1.479], "PBEsol": [1.039, 1.317], "LDA": [1.112, 1.41], "HSE06": [1.13, 1.425]}}], "in_r²SCAN+rVV10": {"lattice_Å": {"a": 3.326, "c": 5.018}, "shift_between_the_domains_as_a_share_of_the_pure_host's": 0.849, "wall's_area_in_the_cell_Å2": 100.1, "pure_host's_wall_energy_mJ_per_m2": 257, "bonds_and_charges": {"about": "An ion's neighbours are the counter-ions within 1.27 times the mean of its three shortest bonds.", "in_a_single_domain": {"Al": {"ions_by_number_of_neighbours": {"4": 54}, "shortest_mean_longest_bond_Å": [1.761, 1.918, 2.057], "least_and_most_Bader_charge": [2.48, 2.5]}, "N": {"least_and_most_Bader_charge": [-2.5, -1.84]}, "Mg": {"ions_by_number_of_neighbours": {"4": 26, "5": 1}, "shortest_mean_longest_bond_Å": [1.96, 2.086, 2.483], "least_and_most_Bader_charge": [1.69, 1.7]}, "Zr": {"ions_by_number_of_neighbours": {"4": 22, "5": 5}, "shortest_mean_longest_bond_Å": [1.931, 2.093, 2.608], "least_and_most_Bader_charge": [2.24, 2.34]}}, "within_2.9_Å_of_the_walls": {"Al": {"ions_by_number_of_neighbours": {"4": 24}, "shortest_mean_longest_bond_Å": [1.778, 1.917, 2.068], "least_and_most_Bader_charge": [2.48, 2.5]}, "N": {"least_and_most_Bader_charge": [-2.51, -1.84]}, "Mg": {"ions_by_number_of_neighbours": {"4": 11, "5": 1}, "shortest_mean_longest_bond_Å": [1.936, 2.091, 2.541], "least_and_most_Bader_charge": [1.69, 1.7]}, "Zr": {"ions_by_number_of_neighbours": {"4": 9, "5": 3}, "shortest_mean_longest_bond_Å": [1.957, 2.102, 2.607], "least_and_most_Bader_charge": [2.27, 2.34]}}}}, "gap_on_the_k-mesh,_which_misses_Γ,_in_a_single_domain_and_with_the_walls_eV": {"r²SCAN+rVV10": [2.26, 2.2], "HSE06": [3.02, 2.99]}, "structure_in_r²SCAN+rVV10": {"about": "The atoms within 2.9 Å of the plane where the domains were joined, in Å.", "cell": [[10.036, 0.0, 0.0], [0.0, 9.979, 0.0], [-0.038, 1.626, 25.972]], "atoms": ["Mg -0.168 6.532 -1.975", "N 2.814 6.741 -1.897", "Al -0.190 -0.054 -1.935", "N 2.629 -0.228 -2.036", "Zr -0.253 3.362 -1.933", "N 2.801 3.352 -2.095", "Al 4.666 6.598 -1.912", "N 7.749 6.461 -1.956", "Mg 4.751 -0.134 -1.970", "N 7.863 0.104 -1.813", "Al 4.705 3.349 -1.891", "N 7.656 3.302 -1.922", "Al 2.128 8.208 -1.077", "N 0.109 8.362 -0.896", "Zr 2.426 1.597 -1.068", "N 0.325 1.546 -1.167", "Mg 2.351 5.032 -0.917", "N 0.205 4.909 -0.816", "Zr 7.542 8.231 -0.938", "N 5.423 8.136 -1.025", "Al 7.120 1.689 -0.962", "N 5.188 1.712 -1.086", "Al 7.117 4.910 -1.043", "N 5.182 4.966 -1.004", "Al 0.348 8.218 0.975", "N 2.399 8.167 0.879", "Mg 0.069 1.726 0.930", "N 2.226 1.688 0.955", "Al 0.420 4.945 1.039", "N 2.265 5.051 1.112", "Zr 5.028 8.271 0.955", "N 7.232 8.418 1.166", "Mg 5.259 1.748 0.962", "N 7.566 1.620 0.924", "Al 5.242 4.820 0.953", "N 7.217 4.805 0.858", "Zr 2.451 10.017 1.988", "N -0.078 9.779 2.043", "Mg 2.817 3.349 2.007", "N -0.289 3.472 1.978", "Al 2.813 6.532 1.928", "N -0.274 6.643 1.750", "Al 8.005 10.053 1.920", "N 4.575 10.031 1.901", "Al 7.861 3.274 1.915", "N 4.820 3.378 1.910", "Zr 7.752 6.485 1.889", "N 4.855 6.476 1.948"]}, "run_times": ["r²SCAN+rVV10 relaxation of the unit cell, with starts or steps proposed by the learned potential PET-MAD, and its Berry phases (4 atoms): 26 s on 8 vCPUs (AMD EPYC).", "r²SCAN+rVV10 relaxations and elastic bands of a clean wall in the DFT code, with starts or steps proposed by the learned potential PET-MAD (36 atoms): 259 s on 8 vCPUs (AMD EPYC).", "r²SCAN+rVV10 single points, with a search for lower electronic states (36 atoms): 39 s on 8 vCPUs (AMD EPYC).", "r²SCAN+rVV10 relaxations of the alloy's two single domains, in the DFT code, with starts or steps proposed by the learned potential PET-MAD (216 atoms): 530 s on 16 vCPUs (AMD EPYC).", "r²SCAN+rVV10 relaxations of the alloy with the wall at one place, in the DFT code, with starts or steps proposed by the learned potential PET-MAD, 5 runs (216 atoms): 276 to 630 s each on 16 vCPUs (AMD EPYC).", "r²SCAN+rVV10 elastic bands of one step of the wall, in the DFT code, with starts or steps proposed by the learned potential PET-MAD, 3 runs (216 atoms): 1,993 to 2,106 s each on 16 vCPUs (AMD EPYC, Intel Xeon).", "r²SCAN+rVV10 single points, with a search for lower electronic states (216 atoms): 2,026 s on 16 vCPUs (AMD EPYC).", "r²SCAN relaxation of the unit cell, with starts or steps proposed by the learned potential PET-MAD, and its Berry phases (4 atoms): 22 s on 8 vCPUs (AMD EPYC).", "r²SCAN single points, with a search for lower electronic states (216 atoms): 1,759 s on 16 vCPUs (AMD EPYC).", "PBEsol relaxation of the unit cell, with starts or steps proposed by the learned potential PET-MAD, and its Berry phases (4 atoms): 20 s on 8 vCPUs (AMD EPYC).", "PBEsol single points, with a search for lower electronic states (216 atoms): 483 s on 16 vCPUs (AMD EPYC).", "LDA relaxation of the unit cell, with starts or steps proposed by the learned potential PET-MAD, and its Berry phases (4 atoms): 17 s on 8 vCPUs (AMD EPYC).", "LDA single points, with a search for lower electronic states (216 atoms): 432 s on 16 vCPUs (AMD EPYC).", "HSE06 relaxation of the unit cell, with starts or steps proposed by the learned potential PET-MAD (4 atoms): 19 s on 8 vCPUs (AMD EPYC).", "HSE06 single points, with a search for lower electronic states (216 atoms): 166 s on one H200."]}